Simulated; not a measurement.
{"formula": "ScTi3Ru4", "space_group": "Pmmm", "property": "orbital make-up of the electronic states", "method": {"name": "r²SCAN, with Löwdin's projections of the states", "program": "our DFT code", "known_error": "In our tests on 61 crystals, our DFT code and VASP agreed within 0.05 eV on a centre and 1 point on a share nine times in ten, but another choice of orbitals often changes a share by 10 to 60% of itself, and typically moves a centre by 0.1 eV, or by 0.3 for an early metal's d and 0.7 for a metal's p."}, "notes": ["Our DFT code projects the states on free atoms' orbitals, made orthogonal by Löwdin's method, and our own script averages over energy, so counts and shares are approximate.", "A shell's centre is the mean energy of the middle 80% of its filled states, over all its element's atoms, and its marks are the means around their 10% and 90% points. Its count includes its share of the bonds, so a formally empty shell has one too.", "Energies are from the Fermi level, and states are counted down to −12 eV, or −17 for Sc 3d and Ti 3d. A shell may have gaps between its marks, so its centre is a mean and needn't be a level. Weight in a distant band can pull a mark far out, and the centre too.", "Densities of states are of both spins, and are converged to about 5%, except beside narrow peaks and in dips. Those at the Fermi level are averaged over about 0.1 eV, so beside a steep edge they take in its tail.", "The rest of the states lies in shells that aren't named, such as most elements' outer s, or in no orbital, as between the atoms. Most metals' empty p shells aren't projected on, so their neighbours' counts and shares take in part of that weight.", "The d shell of Sc is wide enough to take in part of the neighbours' states, so its weight in the filled states and at the Fermi level can be too high."], "values": {"filled_shells": {"Sc 3d": {"electrons_per_atom": 1.9, "centre_eV": -2.24, "lower_mark_eV": -3.9, "upper_mark_eV": -0.6}, "Ti 3d": {"electrons_per_atom": 2.7, "centre_eV": -2.36, "lower_mark_eV": -4.1, "upper_mark_eV": -0.7}, "Ru 4d": {"electrons_per_atom": 7.4, "centre_eV": -2.5, "lower_mark_eV": -4.0, "upper_mark_eV": -1.1}}, "states_at_the_fermi_level_per_eV_per_atom": 0.26, "mean_states_per_eV_per_atom_in_ranges_from_the_fermi_level": {"−1.5 to 0 eV": 0.9, "−0.3 to 0 eV": 0.29, "0 to 0.3 eV": 0.24, "0 to 1.5 eV": 0.67}, "shares_at_the_fermi_level_percent": {"Ti 3d": 33, "Ru 4d": 26, "Sc 3d": 7, "the rest": 34}, "states_at_the_fermi_level_per_eV_per_atom_of_its_element": {"Sc 3d": 0.14, "Ti 3d": 0.23, "Ru 4d": 0.13}}, "structure": {"cell": {"a": 3.093, "b": 4.39, "c": 8.75}, "sites": [["Sc", "1a", 0, 0, 0], ["Ti", "1c", 0, 0, 0.5], ["Ti", "2r", 0, 0.5, 0.2515], ["Ru", "1f", 0.5, 0.5, 0], ["Ru", "1h", 0.5, 0.5, 0.5], ["Ru", "2s", 0.5, 0, 0.2606]], "relaxed_in": "r²SCAN", "starting_structure": "a calculated one from the Alexandria database"}, "ground_state": {"method": "r²SCAN", "program": "our DFT code", "energy_above_hull_meV_per_atom": 8, "magnetic_order": "none"}, "notes_on_the_results": {"notes": ["Within 1.5 eV of the Fermi level the density of states, per eV and atom and averaged over about 0.1 eV, is highest (2.26) at +1.40 eV. Within 1.5 eV of the Fermi level it is lowest (0.22) at +0.40 eV."]}, "run_times": {"this_property": ["Our DFT code, r²SCAN single point with density of states (8 atoms, 352 k-points, 2,520-point k-mesh for the density of states): 19 s on 16 vCPUs (AMD EPYC)."]}}